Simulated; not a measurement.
{"formula": "Ag2HgGeS4", "space_group": "Pc", "property": "pair of antisites", "of": {"defect": "Ag and Hg on each other's sites", "charge": 0}, "method": {"name": "r²SCAN supercell, relaxed in a fixed cell", "program": "dft", "known_error": "It wasn't checked against measurement; in our tests larger cells changed it by up to 0.52 eV, and may change it by more where the two atoms aren't neighbours or leave their sites."}, "notes": ["Two nearby atoms of unlike elements, from among Ag, Ge and Hg, were exchanged in a supercell of 64 atoms that repeats every 12.5 Å, and all atoms were relaxed in the fixed cell.", "Only the neutral defect was calculated, though in a crystal with a gap a charged one may cost less.", "An element's sites are numbered in the order in which the structure lists them.", "The values leave out spin–orbit coupling.", "The remaining notes are on the crystal's structure and ground state.", "r²SCAN puts Cu's and Ag's filled d levels too high, so such a compound's gap is typically 0.6 to 1.1 eV too narrow, and can close."], "values": {"energy_to_exchange_two_nearby_atoms_eV": 0.18}, "structure": {"cell": {"a": 6.661, "b": 6.928, "c": 10.405, "beta": 129.46}, "sites": [["Ag", "2a", 0, 0.1512, 0], ["Ag", "2a", 0.2283, 0.317, 0.7537], ["Hg", "2a", 0.7211, 0.3116, 0.2383], ["Ge", "2a", 0.491, 0.1822, 0.4975], ["S", "2a", 0.1596, 0.1835, 0.5001], ["S", "2a", 0.3676, 0.3322, 0.267], ["S", "2a", 0.6081, 0.1179, 0.9922], ["S", "2a", 0.8278, 0.3295, 0.7285]], "relaxed_in": "r²SCAN", "starting_structure": "a calculated one from the Materials Project"}, "ground_state": {"method": "r²SCAN", "program": "dft", "energy_above_hull_meV_per_atom": 0, "magnetic_order": "none"}, "notes_on_the_results": {"notes": ["The cheapest pair is Ag2–Hg (4.14 Å), whose exchange takes 0.18 eV.", "The mean distance to the atoms that were nearest to each site goes from 2.54 to 2.59 Å with Hg on Ag2's site (4 S, which end at 2.51 to 2.69 Å) and from 2.57 to 2.55 Å with Ag on Hg's site (4 S, which end at 2.48 to 2.67 Å).", "The crystal's gap in r²SCAN is 0.87 eV, and the swap leaves no level deep in it, and no free electrons or holes.", "A learned potential (PET-OMat) gave DFT its first guesses, and found no other low minimum by pushing the atoms around this pair, leaving aside any in which it goes back. Also relaxed: Ag2–Hg (4.25 Å), at the same energy; Ag2–Hg (3.89 Å), at the same energy; Ag2–Hg (4.17 Å), 0.01 eV higher; Ag1–Hg (3.84 Å), 0.03 eV higher; Ag1–Hg (4.09 Å), 0.03 eV higher; Ag1–Hg (3.91 Å), 0.04 eV higher; Ag1–Hg (4.28 Å), 0.06 eV higher. Further pairs were relaxed only with that potential, which puts Ge–Hg (4.10 Å), Ge–Hg (3.96 Å), Ge–Hg (4.01 Å) and 8 more higher, though it can misrank them."]}, "run_times": {"this_property": ["The learned potential PET-OMat, relaxations of a supercell with an antisite pair (64 atoms, 19 defect positions): 81 s on 16 vCPUs (AMD EPYC).", "r²SCAN relaxation in a fixed cell, 8 runs (64 atoms, 2×2×2 k-mesh): from 31 s (4 steps) to 73 s (6 steps) on 16 vCPUs, summing to 7.4 min.", "r²SCAN relaxation in a fixed cell (64 atoms, 2×2×2 k-mesh, 6 steps): 5 s on one H100 GPU.", "r²SCAN single point, 26 runs: from 22 s (16 atoms, 32 k-points) to 7.1 min (64 atoms, 3×3×3 k-mesh) on 4 vCPUs, summing to 1.7 h.", "Together these used 9.1 vCPU-hours and 5 s of an H100.", "Its runs, timed or not, include those on the perfect crystal."]}}